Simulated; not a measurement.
{"material": "amorphous SiO₂/largely crystalline HfO₂ with an oxide layer of 75% B and 25% Ag", "family": "dipole layers between amorphous silica and largely crystalline hafnia", "design": {"dopant": "Ag", "codopant": "B", "share": 75}, "added_cations_1e14_per_cm2": {"Ag": 1.81, "B": 5.44}, "method": "Learned potentials made this structure. NEP89 quenched the two films, and PET-MAD relaxed them, and then, with every mass set to 25 u, melted the middle of the stack at 5000 K, held it at 3200 K for 4.5 ps, cooled it to 1400 K in 9 ps and then to 100 K, and relaxed it. r²SCAN at 500 eV (PAW, Γ point, dipole correction) then relaxed it for up to 12 steps, towards 0.12 eV/Å. Atoms tagged 0 stayed where the potentials put them, and those tagged 2 moved as one body. The undoped stacks' and crystalline oxides' values were calculated beforehand in the DFT code, with the same PAW files. A threshold shift is the vacuum step of a blank, which is the same stack with a layer of HfO₂, less this stack's.", "check_against_measurements": "This method missed its check: for six elements, differences between mean shifts were 0.32 V off, where 0.25 was allowed and predicting no change gives 0.44. That supports a large change's direction, and not its size. The other quantities are unchecked. No measured shift was compared for Ag. No measured shift was compared for B.", "limits": "There is no silicon channel, gate metal or fixed charge, and the layer was put at the interface by hand. The potentials have no explicit long-range electrostatics. PET-MAD's energies favour large dipoles more than r²SCAN's do, so it probably exaggerates differences between layers. The slab's free faces can set its gap. The melt's height is fixed by an assumed volume for each oxide, which the added thickness mostly repeats.", "note": "This is one small glass. Its step scatters from glass to glass by 0.6 to 1.2 V, depending on the layer, so only the mean of many is a prediction. A state's shares are as the DFT code divides it among the atoms, and another division would give other shares.", "zero_of_the_shifts": "The blank only adds HfO₂ to HfO₂, which should shift nothing, yet its vacuum step lies 0.26 ± 0.05 V from that of the stack with no layer, for an unknown cause. So the zero of these shifts is unsure by about that much, and those from the blank were mostly more negative than the measured ones.", "threshold_shift_of_all_cells_V": {"mean": -0.613, "standard_error": 0.095, "cells": 127, "mean_from_the_stack_with_no_layer": -0.352}, "r2SCAN": {"vacuum_step_hafnia_less_silica_eV": -1.678, "slab_gap_eV": 3.548, "highest_filled_state_shares": {"O": 0.5, "Si": 0.0, "Hf": 0.03, "Ag": 0.46, "B": 0.0}, "lowest_empty_state_shares": {"O": 0.46, "Si": 0.01, "Hf": 0.21, "Ag": 0.31, "B": 0.01}, "threshold_shift_V": -0.002, "largest_force_left_eV_per_angstrom": 0.069, "dopants": {"Ag": {"effective_coordination_number": 4.1, "oxygen_bond_angstrom": 2.379, "share_of_its_oxygens_on_Si": 0.11, "share_of_its_oxygens_on_Hf": 1.0}, "B": {"effective_coordination_number": 2.97, "oxygen_bond_angstrom": 1.37, "share_of_its_oxygens_on_Si": 0.38, "share_of_its_oxygens_on_Hf": 0.5}}, "Si_O_Si_bridges": 43, "oxygens_on_one_Si": 10, "O_O_bonds": 0}, "structure_from_the_learned_potentials": {"cell_angstrom": [10.5, 10.5, 29.0], "elements": "O O Si O O Si O Si Si O O O Si O O O O O O O O O O Si O O O O O Si Si O Si Si O O O O Si O O O O Si Si O Si Si Si O O Si Si O Si O O O Si O O O Si O Si O O Si O O O Si O O Hf O O O Hf O Hf O O O O O O Hf O O Hf O O O O O Hf O Hf O Hf O Hf O Hf Hf O Hf Hf Hf O Hf O O Hf O O Hf O Hf O Hf O O O O O O O O Hf Hf O Hf O O O O Hf O Hf O O O O O O Ag O B O O Ag B B O O O O B B B", "tags": "101110010000011110111100011001100101111000100010100000101101001000011010121221211211122112111121122211222212222121212122112212211112111222211212111111111111111111", "positions_angstrom": [[6.409, 7.012, 11.162], [4.267, 9.809, 8.959], [2.268, 1.268, 11.835], [1.269, 4.052, 16.341], [0.763, 1.852, 11.864], [1.011, 0.326, 6.912], [6.202, 9.382, 7.039], [6.324, 1.67, 13.158], [4.406, 6.244, 7.381], [1.91, 1.123, 5.811], [3.037, 5.492, 7.772], [6.726, 3.792, 5.351], [10.164, 8.204, 6.799], [1.133, 6.466, 10.116], [1.415, 1.014, 15.344], [2.382, 10.331, 12.619], [8.804, 3.094, 11.706], [7.624, 4.59, 7.769], [2.296, 8.96, 10.442], [5.506, 0.329, 13.687], [3.414, 2.243, 12.409], [2.708, 1.027, 10.296], [8.337, 10.475, 8.03], [10.288, 6.881, 9.341], [7.386, 8.302, 9.078], [1.93, 4.005, 9.536], [8.019, 8.931, 11.765], [5.408, 3.419, 7.633], [9.9, 5.67, 8.335], [2.841, 8.908, 11.972], [5.49, 7.541, 12.41], [10.489, 1.35, 7.618], [3.357, 1.663, 6.337], [1.589, 5.04, 10.736], [8.288, 2.269, 6.698], [0.414, 4.462, 11.658], [2.83, 5.29, 11.744], [2.31, 5.684, 14.415], [7.714, 7.816, 10.59], [9.252, 4.658, 5.847], [2.946, 2.609, 7.618], [0.332, 9.541, 6.186], [4.46, 8.705, 11.924], [2.288, 4.052, 7.947], [7.985, 3.82, 6.379], [8.599, 2.178, 9.333], [7.7, 2.649, 10.636], [4.647, 9.438, 7.418], [2.774, 10.155, 9.463], [0.233, 6.815, 6.164], [1.908, 10.267, 8.136], [6.268, 4.406, 8.622], [8.918, 1.454, 7.936], [4.84, 5.424, 6.015], [2.592, 4.479, 15.471], [10.433, 8.205, 8.414], [2.233, 7.659, 12.777], [6.648, 3.778, 10.064], [7.622, 9.087, 7.693], [9.092, 6.983, 10.436], [4.16, 0.255, 6.565], [5.475, 5.844, 8.589], [10.313, 3.113, 12.299], [4.175, 7.852, 7.171], [10.364, 5.351, 6.803], [8.543, 8.26, 6.64], [1.026, 4.237, 6.946], [2.97, 6.238, 13.06], [4.591, 6.429, 13.166], [4.233, 2.712, 5.421], [6.728, 1.674, 11.574], [5.255, 3.833, 6.036], [9.07, 3.607, 16.558], [6.804, 0.798, 23.588], [7.139, 2.669, 19.544], [6.807, 4.298, 23.598], [1.553, 0.796, 23.589], [5.794, 0.502, 16.078], [2.848, 9.539, 23.22], [2.745, 7.456, 17.002], [6.865, 6.025, 19.576], [9.574, 2.546, 21.829], [5.995, 0.793, 19.816], [8.173, 4.465, 19.091], [5.939, 2.633, 17.93], [9.246, 7.798, 23.641], [6.852, 6.045, 21.637], [4.555, 0.776, 18.219], [5.772, 4.242, 20.003], [6.849, 9.548, 21.631], [9.984, 4.424, 18.052], [9.333, 0.931, 16.194], [3.825, 4.813, 16.438], [5.727, 7.794, 20.018], [6.853, 2.555, 21.635], [9.971, 6.319, 17.58], [2.008, 2.614, 19.507], [1.601, 6.042, 21.637], [2.851, 2.542, 23.222], [6.805, 7.799, 23.59], [7.04, 9.344, 19.436], [8.312, 9.493, 17.826], [8.1, 9.545, 23.215], [4.321, 9.541, 21.829], [0.187, 0.796, 22.115], [8.101, 2.544, 23.219], [5.438, 6.085, 18.127], [8.101, 6.045, 23.222], [2.85, 6.04, 23.224], [0.186, 7.795, 22.116], [3.994, 7.792, 23.647], [4.276, 7.871, 18.265], [3.999, 4.291, 23.649], [8.764, 1.592, 19.13], [5.435, 7.793, 22.119], [0.304, 8.186, 19.956], [4.323, 6.043, 21.836], [7.814, 0.124, 15.505], [1.553, 7.792, 23.592], [0.19, 4.296, 22.119], [0.398, 4.059, 19.894], [9.754, 8.117, 18.272], [9.245, 0.793, 23.64], [9.572, 9.546, 21.823], [3.368, 2.372, 17.861], [3.993, 0.787, 23.642], [1.603, 2.552, 21.636], [5.658, 9.354, 18.053], [0.975, 9.0, 17.605], [3.085, 8.006, 19.794], [4.485, 4.139, 18.144], [5.44, 4.295, 22.123], [3.089, 0.832, 19.833], [1.921, 9.58, 19.509], [0.374, 0.742, 19.884], [4.326, 2.545, 21.835], [1.599, 9.543, 21.633], [9.249, 4.293, 23.643], [5.435, 0.793, 22.117], [8.175, 7.56, 19.508], [0.057, 2.42, 15.679], [1.556, 4.295, 23.597], [3.079, 4.286, 19.509], [9.573, 6.045, 21.833], [0.383, 2.233, 18.109], [10.265, 3.131, 13.889], [3.274, 9.781, 17.887], [1.742, 6.134, 19.252], [7.589, 1.678, 14.177], [2.334, 0.06, 15.316], [8.406, 9.391, 14.1], [5.312, 2.901, 13.63], [6.989, 3.197, 15.889], [7.687, 8.814, 13.108], [4.966, 0.386, 14.977], [3.653, 0.452, 15.178], [6.562, 8.111, 13.492], [3.082, 3.274, 14.484], [2.118, 9.21, 15.5], [10.101, 1.479, 18.989], [3.919, 2.828, 13.528], [2.015, 8.584, 16.702]]}, "structure_after_r2SCAN": {"cell_angstrom": [10.5, 10.5, 29.0], "elements": "O O Si O O Si O Si Si O O O Si O O O O O O O O O O Si O O O O O Si Si O Si Si O O O O Si O O O O Si Si O Si Si Si O O Si Si O Si O O O Si O O O Si O Si O O Si O O O Si O O Hf O O O Hf O Hf O O O O O O Hf O O Hf O O O O O Hf O Hf O Hf O Hf O Hf Hf O Hf Hf Hf O Hf O O Hf O O Hf O Hf O Hf O O O O O O O O Hf Hf O Hf O O O O Hf O Hf O O O O O O Ag O B O O Ag B B O O O O B B B", "tags": "101110010000011110111100011001100101111000100010100000101101001000011010121221211211122112111121122211222212222121212122112212211112111222211212111111111111111111", "positions_angstrom": [[6.449, 7.071, 11.177], [4.267, 9.809, 8.959], [2.315, 1.383, 11.776], [1.628, 4.231, 16.328], [0.798, 1.943, 11.788], [1.011, 0.326, 6.912], [6.202, 9.382, 7.039], [6.457, 1.708, 13.058], [4.406, 6.244, 7.381], [1.91, 1.123, 5.811], [3.037, 5.492, 7.772], [6.726, 3.792, 5.351], [10.164, 8.204, 6.799], [1.175, 6.519, 10.064], [1.577, 1.076, 15.118], [2.472, 10.468, 12.595], [8.841, 3.195, 11.674], [7.624, 4.59, 7.769], [2.303, 9.044, 10.462], [5.645, 0.374, 13.571], [3.429, 2.393, 12.34], [2.754, 1.102, 10.244], [8.337, 10.475, 8.03], [10.288, 6.881, 9.341], [7.386, 8.302, 9.078], [1.968, 4.03, 9.545], [8.084, 8.988, 11.74], [5.408, 3.419, 7.633], [9.9, 5.67, 8.335], [2.9, 9.026, 11.968], [5.55, 7.649, 12.409], [10.489, 1.35, 7.618], [3.357, 1.663, 6.337], [1.646, 5.113, 10.708], [8.288, 2.269, 6.698], [0.458, 4.564, 11.625], [2.884, 5.405, 11.71], [2.42, 5.843, 14.394], [7.751, 7.856, 10.589], [9.252, 4.658, 5.847], [2.946, 2.609, 7.618], [0.332, 9.541, 6.186], [4.518, 8.808, 11.912], [2.288, 4.052, 7.947], [7.985, 3.82, 6.379], [8.599, 2.178, 9.333], [7.747, 2.701, 10.61], [4.647, 9.438, 7.418], [2.787, 10.203, 9.452], [0.233, 6.815, 6.164], [1.908, 10.267, 8.136], [6.268, 4.406, 8.622], [8.918, 1.454, 7.936], [4.84, 5.424, 6.015], [2.905, 4.682, 15.409], [10.433, 8.205, 8.414], [2.285, 7.774, 12.755], [6.667, 3.814, 10.068], [7.622, 9.087, 7.693], [9.109, 6.989, 10.447], [4.16, 0.255, 6.565], [5.475, 5.844, 8.589], [10.36, 3.208, 12.242], [4.175, 7.852, 7.171], [10.364, 5.351, 6.803], [8.543, 8.26, 6.64], [1.026, 4.237, 6.946], [3.038, 6.366, 13.013], [4.655, 6.531, 13.151], [4.233, 2.712, 5.421], [6.831, 1.652, 11.48], [5.255, 3.833, 6.036], [9.46, 3.838, 16.484], [7.424, 1.052, 23.323], [7.715, 2.926, 19.273], [7.427, 4.552, 23.333], [2.172, 1.05, 23.324], [6.005, 0.722, 15.925], [3.468, 9.793, 22.955], [3.297, 7.685, 16.78], [7.464, 6.277, 19.313], [10.194, 2.8, 21.564], [6.542, 1.037, 19.569], [8.772, 4.713, 18.95], [6.497, 2.881, 17.682], [9.865, 8.052, 23.376], [7.472, 6.299, 21.372], [5.096, 1.033, 17.984], [6.353, 4.508, 19.743], [7.469, 9.802, 21.366], [10.549, 4.706, 17.813], [9.512, 1.221, 16.012], [4.187, 5.067, 16.284], [6.321, 8.052, 19.744], [7.473, 2.808, 21.37], [10.472, 6.582, 17.284], [2.555, 2.835, 19.227], [2.22, 6.296, 21.372], [3.471, 2.796, 22.957], [7.424, 8.053, 23.325], [7.622, 9.609, 19.182], [8.841, 9.675, 17.502], [8.72, 9.799, 22.95], [4.94, 9.795, 21.564], [0.806, 1.05, 21.85], [8.721, 2.798, 22.954], [6.025, 6.315, 17.854], [8.721, 6.299, 22.957], [3.469, 6.294, 22.959], [0.806, 8.049, 21.851], [4.614, 8.046, 23.382], [4.872, 8.114, 17.994], [4.619, 4.544, 23.384], [9.267, 1.677, 18.979], [6.055, 8.046, 21.854], [0.899, 8.412, 19.691], [4.943, 6.296, 21.571], [8.047, 0.22, 15.486], [2.172, 8.046, 23.327], [0.809, 4.549, 21.854], [1.008, 4.312, 19.614], [10.319, 8.344, 18.016], [9.865, 1.046, 23.375], [10.192, 9.8, 21.558], [3.901, 2.624, 17.608], [4.613, 1.041, 23.377], [2.223, 2.806, 21.37], [6.271, 9.594, 17.775], [1.535, 9.246, 17.357], [3.703, 8.246, 19.541], [5.045, 4.382, 17.914], [6.06, 4.548, 21.858], [3.634, 1.073, 19.578], [2.512, 9.797, 19.254], [0.949, 0.949, 19.654], [4.945, 2.799, 21.57], [2.219, 9.797, 21.368], [9.868, 4.547, 23.378], [6.054, 1.046, 21.852], [8.766, 7.833, 19.276], [0.365, 2.561, 15.579], [2.176, 4.549, 23.332], [3.696, 4.463, 19.328], [10.193, 6.299, 21.568], [0.825, 2.392, 17.88], [10.371, 3.259, 13.832], [3.863, 10.003, 17.644], [2.408, 6.35, 19.001], [7.721, 1.733, 14.063], [2.613, 0.247, 15.083], [8.519, 9.462, 14.067], [5.438, 2.948, 13.468], [7.53, 3.588, 15.446], [7.769, 8.893, 13.088], [5.155, 0.584, 14.85], [3.859, 0.825, 15.046], [6.634, 8.21, 13.486], [3.292, 3.467, 14.408], [2.596, 9.37, 15.228], [10.605, 1.642, 18.792], [4.045, 2.941, 13.419], [2.535, 8.775, 16.449]]}, "run_times": ["melt and quench of 2 cells with the learned potential PET-MAD, 64 runs (162 atoms): 2,825 to 5,617 s each on 4 vCPUs (AMD EPYC, Intel Xeon).", "r²SCAN relaxation, 127 runs (162 atoms): 125 to 1,172 s each on 16 vCPUs (AMD EPYC, Intel Xeon).", "HSE06 single point, 4 runs (162 atoms): 470 to 717 s each on 16 vCPUs (AMD EPYC, Intel Xeon)."]}